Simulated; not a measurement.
{"material": "amorphous Ti₀.₈Hf₀.₂O₂ on InP", "family": "amorphous insulators on silicon, germanium and other cubic channels", "design": {"channel": "InP", "host": "Ti", "guest": "Hf", "share": 0.2, "nitrogen": 0}, "what": "one cell of amorphous Ti₀.₈Hf₀.₂O₂", "formula": "Hf7Ti28O70", "method": "Quenched from the melt with the learned potential PET-MAD, which also gave the vibrations, and relaxed with its cell in r²SCAN (our DFT code). The gap with vibrations is from one snapshot, so its difference from the gap at rest is noisy. A gap is at Γ. It passes over one filled level for every 20 anions, and up to as many empty ones that are spread over fewer than ten atoms. The number of empty levels that are passed over is 2 in r²SCAN, 1 in HSE06, and in dielectric-dependent PBE0 1 at rest and 1 in the snapshot. So those four gaps may not all end on the same level. With 1 empty level passed over in each, and the same filled ones, the gaps would be 3.41, 4.61, 5.19 and 4.95 eV. Our DFT code is version 0.2.0, and VASP is version 6.6.1, in our patched build r10. PET-MAD gives forces in two ways, as the gradient of its energy and by a quicker direct prediction, which needn't agree with it. This cell was quenched with the gradient, and the glasses in the method's own check against measurements with the direct forces. The optical permittivity is from r²SCAN in VASP.", "check_against_measurements": {"summary": "This method failed its check, against internal photoemission from one group on 12 channels and photoemission from seven groups on silicon. Between channels, a change in the insulator's conduction edge over the channel's valence edge was 0.68 eV off (root mean square), where 0.5 was allowed and predicting no change gives 0.70. A change of insulator was 0.69 eV off for electrons, against 0.64, and 0.87 for holes, against 0.92. Without silica, both were about twice as far off as predicting no change. Against internal photoemission, the conduction edges of insulators other than silica lay 0.5 eV too low on silicon, on average, and 0.5 eV too high on germanium. Barriers for holes were 0.7 eV too high on average, and Al₂O₃'s and HfO₂'s on silicon 0.9 to 2.3 eV too high. Nine of the alloy channels weren't compared, SiGe among them. The channel's gap, which the barrier for electrons subtracts, is unchecked, as are the density, the permittivity and the bonds.", "properties": {}}, "caveats": ["By our own rule, a cell is partly crystallised if its cations' strongest Bragg peak is over half a perfect crystal's. Glassy ones have 0.15 to 0.4 of it, and some lie between.", "The hybrid's gaps of these glasses can miss those of real films by about 2 eV either way. Silica's is 9.9 eV against a measured 8.9 (Afanas'ev and Stesmans, 2000)."], "quench_ps": 14.1, "partly_crystallised": false, "density_g_cm3": 4.193, "optical_permittivity_zz": 4.342, "gap_ev": {"r2scan": 3.455, "hse06": 4.609, "dielectric_dependent_pbe0": 5.19, "dielectric_dependent_pbe0_with_vibrations": 4.953}, "cations": {"Hf": {"anions_around": 6.286, "median_bond_angstrom": 2.118}, "Ti": {"anions_around": 5.214, "median_bond_angstrom": 1.92}}, "largest_force_left_ev_angstrom": 0.208, "structure_from_learned_potential": {"lattice_angstrom": [[11.363, 0.0, 0.0], [0.0, 11.363, 0.0], [0.0, 0.0, 11.363]], "sites_fractional": [["O", 0.3912, 0.267, 0.026], ["Ti", 0.5298, 0.3811, 0.3929], ["Ti", 0.8741, 0.8886, 0.1701], ["O", 0.4053, 0.4963, 0.0349], ["Hf", 0.1606, 0.6673, 0.2927], ["O", 0.1279, 0.4672, 0.9581], ["O", 0.3523, 0.0733, 0.1225], ["Hf", 0.3011, 0.8672, 0.4776], ["O", 0.3068, 0.8648, 0.8166], ["O", 0.2677, 0.7343, 0.6067], ["Ti", 0.04, 0.1099, 0.0677], ["O", 0.552, 0.8852, 0.2066], ["O", 0.6786, 0.5845, 0.0757], ["Ti", 0.6116, 0.2426, 0.68], ["O", 0.2557, 0.3252, 0.8075], ["O", 0.3433, 0.6864, 0.2399], ["O", 0.2272, 0.0615, 0.4358], ["O", 0.4121, 0.1411, 0.3284], ["O", 0.2518, 0.2055, 0.601], ["Ti", 0.2953, 0.1335, 0.9821], ["O", 0.241, 0.5537, 0.4235], ["O", 0.1639, 0.2412, 0.0172], ["Ti", 0.0179, 0.1977, 0.3248], ["O", 0.5012, 0.3569, 0.2322], ["O", 0.5267, 0.5341, 0.3938], ["O", 0.6121, 0.5273, 0.8603], ["O", 0.716, 0.2769, 0.8011], ["Ti", 0.2783, 0.0575, 0.2707], ["O", 0.4356, 0.6525, 0.8486], ["O", 0.498, 0.7288, 0.0444], ["O", 0.2051, 0.5006, 0.207], ["Ti", 0.0475, 0.5769, 0.8651], ["Ti", 0.4066, 0.8039, 0.1727], ["Ti", 0.569, 0.6708, 0.4701], ["O", 0.0361, 0.858, 0.7553], ["O", 0.2235, 0.956, 0.6361], ["O", 0.7277, 0.1664, 0.5896], ["O", 0.1195, 0.098, 0.2281], ["Ti", 0.2294, 0.4012, 0.3372], ["O", 0.7503, 0.8379, 0.0453], ["Ti", 0.5093, 0.5427, 0.7408], ["O", 0.3729, 0.3353, 0.445], ["O", 0.1185, 0.6253, 0.7175], ["O", 0.5776, 0.0821, 0.7498], ["O", 0.0046, 0.6158, 0.3528], ["O", 0.9141, 0.6249, 0.937], ["Ti", 0.1195, 0.0911, 0.5919], ["Hf", 0.4074, 0.9987, 0.714], ["O", 0.7102, 0.7029, 0.4064], ["O", 0.7704, 0.0152, 0.1885], ["Ti", 0.2224, 0.5723, 0.5864], ["Ti", 0.3448, 0.3317, 0.6788], ["O", 0.9379, 0.1935, 0.168], ["O", 0.9157, 0.8878, 0.3213], ["Ti", 0.1493, 0.8462, 0.0203], ["Ti", 0.7981, 0.6796, 0.0482], ["O", 0.1394, 0.4249, 0.5746], ["Ti", 0.6516, 0.9677, 0.8287], ["O", 0.9855, 0.9521, 0.0696], ["O", 0.9566, 0.1936, 0.9356], ["Ti", 0.4353, 0.8068, 0.9052], ["Ti", 0.7644, 0.2736, 0.4822], ["O", 0.1615, 0.7954, 0.4069], ["O", 0.3484, 0.5034, 0.6543], ["O", 0.3139, 0.8431, 0.0387], ["Ti", 0.5336, 0.5771, 0.9931], ["Ti", 0.1785, 0.7901, 0.741], ["O", 0.4519, 0.7751, 0.4575], ["O", 0.7269, 0.0669, 0.9434], ["Hf", 0.2658, 0.4031, 0.0694], ["O", 0.984, 0.0078, 0.5836], ["O", 0.6189, 0.3477, 0.5393], ["Ti", 0.3666, 0.1542, 0.4897], ["Hf", 0.0854, 0.3037, 0.8598], ["O", 0.7765, 0.9122, 0.7479], ["Hf", 0.7547, 0.1954, 0.2105], ["Ti", 0.4511, 0.2217, 0.1741], ["Ti", 0.9117, 0.8873, 0.6603], ["O", 0.5421, 0.936, 0.9655], ["O", 0.8775, 0.373, 0.5406], ["O", 0.1162, 0.7699, 0.1488], ["O", 0.3235, 0.9096, 0.2885], ["Ti", 0.0161, 0.3349, 0.606], ["O", 0.8581, 0.1857, 0.3672], ["O", 0.0569, 0.2058, 0.7114], ["Ti", 0.787, 0.2131, 0.9269], ["O", 0.1366, 0.7284, 0.9077], ["O", 0.9005, 0.7696, 0.5594], ["O", 0.5203, 0.8682, 0.7669], ["O", 0.4239, 0.0032, 0.5356], ["Hf", 0.8821, 0.7296, 0.3897], ["O", 0.0469, 0.2052, 0.4916], ["O", 0.6768, 0.2966, 0.3377], ["O", 0.2848, 0.2986, 0.2222], ["O", 0.0804, 0.342, 0.325], ["O", 0.7527, 0.287, 0.0602], ["O", 0.3485, 0.1012, 0.8409], ["O", 0.4528, 0.1989, 0.628], ["Ti", 0.6287, 0.9663, 0.1026], ["O", 0.5796, 0.6201, 0.6242], ["O", 0.4961, 0.3715, 0.7392], ["O", 0.1664, 0.0218, 0.989], ["O", 0.8663, 0.7169, 0.1868], ["O", 0.5889, 0.1315, 0.1524], ["O", 0.9999, 0.4282, 0.7719]]}, "structure_after_r2scan": {"lattice_angstrom": [[11.31, 0.113, 0.334], [0.113, 11.34, -0.351], [0.334, -0.351, 11.477]], "sites_fractional": [["O", 0.398, 0.2565, 0.0179], ["Ti", 0.5028, 0.3669, 0.3961], ["Ti", 0.867, 0.8895, 0.1735], ["O", 0.405, 0.4928, 0.0145], ["Hf", 0.1624, 0.6676, 0.288], ["O", 0.1126, 0.468, 0.9711], ["O", 0.3542, 0.0695, 0.1219], ["Hf", 0.2987, 0.8667, 0.4701], ["O", 0.3035, 0.8557, 0.8116], ["O", 0.2658, 0.7281, 0.6006], ["Ti", 0.0375, 0.1074, 0.0753], ["O", 0.5476, 0.8886, 0.1938], ["O", 0.6716, 0.58, 0.0511], ["Ti", 0.62, 0.2536, 0.7061], ["O", 0.2477, 0.3388, 0.828], ["O", 0.3495, 0.6841, 0.2336], ["O", 0.2322, 0.0538, 0.4414], ["O", 0.408, 0.1413, 0.3206], ["O", 0.2913, 0.1862, 0.6255], ["Ti", 0.2931, 0.1273, 0.9885], ["O", 0.2201, 0.5536, 0.4256], ["O", 0.1593, 0.2367, 0.0181], ["Ti", 0.0137, 0.2051, 0.3366], ["O", 0.5006, 0.3528, 0.2366], ["O", 0.5104, 0.5201, 0.426], ["O", 0.6198, 0.5085, 0.8332], ["O", 0.7207, 0.2733, 0.8228], ["Ti", 0.2768, 0.0552, 0.273], ["O", 0.4526, 0.6502, 0.8327], ["O", 0.5042, 0.7284, 0.0264], ["O", 0.2086, 0.5021, 0.199], ["Ti", 0.0496, 0.5735, 0.8719], ["Ti", 0.4095, 0.7981, 0.1613], ["Ti", 0.5653, 0.6665, 0.4694], ["O", 0.0289, 0.8446, 0.7435], ["O", 0.2263, 0.9522, 0.6351], ["O", 0.7307, 0.1877, 0.5922], ["O", 0.1196, 0.1002, 0.2352], ["Ti", 0.2224, 0.4018, 0.3282], ["O", 0.7525, 0.8417, 0.044], ["Ti", 0.5427, 0.5178, 0.7025], ["O", 0.3345, 0.3418, 0.4215], ["O", 0.1307, 0.6136, 0.7215], ["O", 0.5572, 0.0981, 0.7424], ["O", 0.001, 0.6188, 0.3346], ["O", 0.9092, 0.6267, 0.9342], ["Ti", 0.1278, 0.0892, 0.5886], ["Hf", 0.39, 0.9899, 0.711], ["O", 0.7047, 0.6853, 0.3924], ["O", 0.7641, 0.0196, 0.1953], ["Ti", 0.2383, 0.5645, 0.5851], ["Ti", 0.3279, 0.3385, 0.6899], ["O", 0.934, 0.1902, 0.1822], ["O", 0.9045, 0.8901, 0.3215], ["Ti", 0.1493, 0.8428, 0.0275], ["Ti", 0.7882, 0.6804, 0.0454], ["O", 0.1731, 0.4065, 0.605], ["Ti", 0.6362, 0.984, 0.818], ["O", 0.9842, 0.9503, 0.0757], ["O", 0.9544, 0.1842, 0.9465], ["Ti", 0.439, 0.8013, 0.8939], ["Ti", 0.7623, 0.308, 0.5069], ["O", 0.1601, 0.7961, 0.4102], ["O", 0.3725, 0.4991, 0.6449], ["O", 0.3149, 0.8327, 0.0331], ["Ti", 0.5318, 0.5719, 0.9645], ["Ti", 0.1753, 0.78, 0.7411], ["O", 0.452, 0.7751, 0.4524], ["O", 0.717, 0.0668, 0.9468], ["Hf", 0.2664, 0.4005, 0.0572], ["O", 0.9955, 0.007, 0.5845], ["O", 0.6508, 0.3983, 0.614], ["Ti", 0.3907, 0.148, 0.4861], ["Hf", 0.076, 0.3008, 0.8719], ["O", 0.771, 0.9326, 0.7386], ["Hf", 0.7494, 0.1996, 0.2321], ["Ti", 0.4467, 0.2202, 0.1665], ["Ti", 0.9112, 0.89, 0.653], ["O", 0.5439, 0.9355, 0.9582], ["O", 0.8986, 0.3831, 0.5538], ["O", 0.1156, 0.7706, 0.1546], ["O", 0.3227, 0.9063, 0.2836], ["Ti", 0.0298, 0.3376, 0.62], ["O", 0.8555, 0.2047, 0.3834], ["O", 0.0668, 0.2065, 0.7161], ["Ti", 0.7849, 0.2077, 0.9455], ["O", 0.13, 0.7284, 0.9085], ["O", 0.8882, 0.7763, 0.5478], ["O", 0.5184, 0.8764, 0.7583], ["O", 0.4356, 0.0054, 0.5367], ["Hf", 0.8731, 0.7296, 0.3777], ["O", 0.0648, 0.2079, 0.4979], ["O", 0.669, 0.3092, 0.3689], ["O", 0.2815, 0.2985, 0.2037], ["O", 0.0698, 0.3488, 0.3316], ["O", 0.7534, 0.2833, 0.0837], ["O", 0.3323, 0.0981, 0.8405], ["O", 0.4997, 0.2517, 0.5252], ["Ti", 0.6294, 0.9699, 0.0951], ["O", 0.59, 0.6401, 0.6223], ["O", 0.4748, 0.3393, 0.7483], ["O", 0.1694, 0.0134, 0.0004], ["O", 0.8522, 0.7173, 0.1839], ["O", 0.5898, 0.1341, 0.1569], ["O", 0.0, 0.4248, 0.7821]]}, "run_times": ["r²SCAN and HSE06 on the channel's crystal in our DFT code (8 atoms): 28 s on 16 vCPUs (AMD EPYC).", "melt and quench of the insulator on the channel with PET-MAD, 10 runs (250 atoms): 639 to 1,597 s each on 16 vCPUs (AMD EPYC, Intel Xeon).", "r²SCAN relaxation of the stack in our DFT code, 10 runs (250 atoms): 276 to 652 s each on 16 vCPUs (AMD EPYC, Intel Xeon).", "melt, quench and vibrations of the glass with PET-MAD, on its energy's gradient, 6 runs (105 atoms): 3,963 to 4,126 s each on 4 vCPUs (AMD EPYC).", "r²SCAN relaxation of the glass in our DFT code, 6 runs (105 atoms): 159 to 551 s each on 16 vCPUs (AMD EPYC, Intel Xeon).", "levels of the glass in our DFT code, once with HSE06 and twice with dielectric-dependent PBE0, 6 runs (105 atoms): 315 to 553 s each on 16 vCPUs (AMD EPYC, Intel Xeon)."]}